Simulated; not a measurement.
{"material": "amorphous Si₀.₆Nb₀.₄O₂.₂ on InP", "family": "amorphous insulators on silicon, germanium and other cubic channels", "design": {"channel": "InP", "host": "Si", "guest": "Nb", "share": 0.4, "nitrogen": 0}, "what": "one cell of amorphous Si₀.₆Nb₀.₄O₂.₂", "formula": "Nb14O77Si21", "method": "Quenched from the melt with the learned potential PET-MAD, which also gave the vibrations, and relaxed with its cell in r²SCAN (our DFT code). The gap with vibrations is from one snapshot, so its difference from the gap at rest is noisy. A gap is at Γ. It passes over one filled level for every 20 anions, and up to as many empty ones that are spread over fewer than ten atoms. The optical permittivity is from r²SCAN in VASP.", "check_against_measurements": {"summary": "This method failed its check, against internal photoemission from one group on 12 channels and photoemission from seven groups on silicon. Between channels, a change in the insulator's conduction edge over the channel's valence edge was 0.68 eV off (root mean square), where 0.5 was allowed and predicting no change gives 0.70. A change of insulator was 0.69 eV off for electrons, against 0.64, and 0.87 for holes, against 0.92. Without silica, both were about twice as far off as predicting no change. Against internal photoemission, the conduction edges of insulators other than silica lay 0.5 eV too low on silicon, on average, and 0.5 eV too high on germanium. Barriers for holes were 0.7 eV too high on average, and Al₂O₃'s and HfO₂'s on silicon 0.9 to 2.3 eV too high. Nine of the alloy channels weren't compared, SiGe among them. The channel's gap, which the barrier for electrons subtracts, is unchecked, as are the density, the permittivity and the bonds.", "properties": {}}, "caveats": ["By our own rule, a cell is partly crystallised if its cations' strongest Bragg peak is over half a perfect crystal's. Glassy ones have 0.15 to 0.4 of it, and some lie between.", "The hybrid's gaps of these glasses can miss those of real films by about 2 eV either way. Silica's is 9.9 eV against a measured 8.9 (Afanas'ev and Stesmans, 2000)."], "quench_ps": 13.8, "partly_crystallised": false, "density_g_cm3": 2.853, "optical_permittivity_zz": 2.77, "gap_ev": {"r2scan": 3.952, "hse06": 5.042, "dielectric_dependent_pbe0": 6.867, "dielectric_dependent_pbe0_with_vibrations": 6.76}, "cations": {"Nb": {"anions_around": 5.0, "median_bond_angstrom": 1.928}, "Si": {"anions_around": 4.0, "median_bond_angstrom": 1.62}}, "largest_force_left_ev_angstrom": 0.036, "structure_from_learned_potential": {"lattice_angstrom": [[12.235, 0.0, 0.0], [0.0, 12.235, 0.0], [0.0, 0.0, 12.235]], "sites_fractional": [["Nb", 0.9533, 0.1567, 0.3362], ["O", 0.6142, 0.1099, 0.8141], ["O", 0.9767, 0.5862, 0.8183], ["O", 0.9768, 0.4957, 0.5784], ["O", 0.5327, 0.3296, 0.4713], ["Nb", 0.5354, 0.7693, 0.4335], ["Nb", 0.0332, 0.8605, 0.9734], ["O", 0.6942, 0.4943, 0.7803], ["O", 0.4025, 0.1656, 0.8194], ["O", 0.1606, 0.8153, 0.8975], ["O", 0.7252, 0.1347, 0.0944], ["Si", 0.5346, 0.0365, 0.346], ["Si", 0.288, 0.1084, 0.7847], ["O", 0.6851, 0.7426, 0.4572], ["O", 0.8238, 0.2135, 0.2754], ["O", 0.9469, 0.4426, 0.9623], ["O", 0.8264, 0.111, 0.6759], ["O", 0.4695, 0.463, 0.6377], ["O", 0.0878, 0.32, 0.6367], ["Nb", 0.231, 0.475, 0.1111], ["O", 0.4188, 0.0448, 0.2809], ["O", 0.2902, 0.3663, 0.7073], ["Nb", 0.1729, 0.296, 0.326], ["Si", 0.7677, 0.2445, 0.1572], ["O", 0.4882, 0.5452, 0.9021], ["O", 0.954, 0.7919, 0.8546], ["O", 0.0371, 0.2863, 0.2391], ["O", 0.9173, 0.3875, 0.752], ["O", 0.7919, 0.785, 0.0384], ["O", 0.8629, 0.6129, 0.4468], ["Si", 0.6801, 0.0257, 0.1553], ["Si", 0.3425, 0.4819, 0.6718], ["O", 0.3321, 0.8452, 0.7305], ["O", 0.7003, 0.2039, 0.5272], ["O", 0.5237, 0.2105, 0.6485], ["Si", 0.9419, 0.6211, 0.5527], ["Nb", 0.7431, 0.6352, 0.3531], ["O", 0.2744, 0.5284, 0.5681], ["Si", 0.8988, 0.6893, 0.7899], ["O", 0.8882, 0.2937, 0.5616], ["O", 0.1914, 0.2005, 0.7863], ["O", 0.4884, 0.7589, 0.1121], ["Si", 0.9665, 0.374, 0.6292], ["Nb", 0.5187, 0.4884, 0.4885], ["O", 0.2155, 0.6372, 0.3954], ["O", 0.4946, 0.6437, 0.5166], ["Nb", 0.3057, 0.8577, 0.8773], ["Si", 0.528, 0.8547, 0.0265], ["Si", 0.6571, 0.4644, 0.153], ["Si", 0.271, 0.5262, 0.4373], ["O", 0.8708, 0.2903, 0.0896], ["Si", 0.3032, 0.0638, 0.3391], ["O", 0.6049, 0.793, 0.9375], ["O", 0.1085, 0.8122, 0.3412], ["Si", 0.1477, 0.7381, 0.447], ["Si", 0.5225, 0.2011, 0.7801], ["Nb", 0.0033, 0.3758, 0.0899], ["O", 0.206, 0.0153, 0.2628], ["Si", 0.8314, 0.8272, 0.1576], ["O", 0.0835, 0.507, 0.144], ["O", 0.2851, 0.1955, 0.3502], ["O", 0.7804, 0.9452, 0.1864], ["O", 0.349, 0.7093, 0.9261], ["O", 0.1136, 0.4112, 0.8247], ["O", 0.4523, 0.862, 0.5439], ["O", 0.2585, 0.3556, 0.2008], ["O", 0.3248, 0.5694, 0.7675], ["O", 0.5246, 0.1117, 0.4542], ["O", 0.9634, 0.8447, 0.1359], ["O", 0.5347, 0.5151, 0.1722], ["O", 0.775, 0.6985, 0.8398], ["O", 0.8112, 0.7423, 0.2553], ["O", 0.3929, 0.5023, 0.387], ["O", 0.6277, 0.0795, 0.2639], ["Si", 0.9889, 0.4571, 0.8392], ["O", 0.9896, 0.0324, 0.2604], ["O", 0.4076, 0.7391, 0.3295], ["O", 0.7643, 0.9174, 0.867], ["O", 0.5581, 0.3108, 0.8451], ["O", 0.743, 0.5298, 0.2315], ["O", 0.6713, 0.3329, 0.1768], ["O", 0.8827, 0.108, 0.4638], ["O", 0.3018, 0.0511, 0.6647], ["O", 0.4243, 0.9079, 0.9685], ["O", 0.6842, 0.4733, 0.0221], ["O", 0.1887, 0.425, 0.4038], ["O", 0.0131, 0.9959, 0.9506], ["O", 0.5898, 0.6739, 0.3003], ["O", 0.3132, 0.5842, 0.1773], ["O", 0.5621, 0.911, 0.3692], ["Nb", 0.096, 0.9135, 0.2273], ["Si", 0.5689, 0.2149, 0.5245], ["O", 0.2968, 0.0039, 0.4546], ["O", 0.0455, 0.6918, 0.5131], ["O", 0.1552, 0.8729, 0.0995], ["O", 0.5951, 0.9526, 0.0857], ["Nb", 0.6113, 0.4528, 0.8841], ["O", 0.2614, 0.0102, 0.8679], ["Si", 0.3625, 0.5844, 0.8928], ["Nb", 0.3211, 0.9163, 0.5833], ["Si", 0.7354, 0.7975, 0.9184], ["Nb", 0.4565, 0.6518, 0.215], ["O", 0.1264, 0.3289, 0.0344], ["O", 0.289, 0.5014, 0.9702], ["O", 0.8911, 0.6864, 0.657], ["O", 0.0792, 0.2044, 0.4151], ["Nb", 0.7228, 0.018, 0.7539], ["O", 0.6593, 0.9437, 0.6552], ["O", 0.6569, 0.5169, 0.4406], ["Si", 0.8233, 0.1781, 0.5617], ["Si", 0.1702, 0.3228, 0.7414], ["O", 0.2159, 0.8136, 0.5307]]}, "structure_after_r2scan": {"lattice_angstrom": [[12.556, 0.016, 0.155], [0.016, 11.923, -0.322], [0.155, -0.322, 12.151]], "sites_fractional": [["Nb", 0.9536, 0.1614, 0.3336], ["O", 0.6006, 0.1027, 0.8047], ["O", 0.9864, 0.603, 0.8251], ["O", 0.9668, 0.4819, 0.5775], ["O", 0.5552, 0.3369, 0.4769], ["Nb", 0.5452, 0.778, 0.4365], ["Nb", 0.0344, 0.8645, 0.9705], ["O", 0.6735, 0.4998, 0.7629], ["O", 0.3979, 0.1782, 0.8224], ["O", 0.1582, 0.8252, 0.8866], ["O", 0.7341, 0.1301, 0.0895], ["Si", 0.5298, 0.0398, 0.3428], ["Si", 0.2866, 0.1159, 0.7934], ["O", 0.6914, 0.7506, 0.4595], ["O", 0.8304, 0.2201, 0.2686], ["O", 0.9635, 0.4646, 0.9786], ["O", 0.8161, 0.0885, 0.6717], ["O", 0.4569, 0.4665, 0.6326], ["O", 0.0706, 0.3057, 0.6467], ["Nb", 0.2403, 0.4703, 0.1175], ["O", 0.4156, 0.0243, 0.2833], ["O", 0.273, 0.367, 0.6818], ["Nb", 0.1741, 0.2914, 0.3231], ["Si", 0.7812, 0.2451, 0.1477], ["O", 0.4786, 0.5502, 0.9044], ["O", 0.9489, 0.8138, 0.8469], ["O", 0.043, 0.2855, 0.236], ["O", 0.9164, 0.4004, 0.7699], ["O", 0.7852, 0.7846, 0.0418], ["O", 0.8653, 0.6073, 0.444], ["Si", 0.6784, 0.0284, 0.1528], ["Si", 0.3326, 0.4856, 0.666], ["O", 0.3325, 0.8428, 0.7312], ["O", 0.6937, 0.1818, 0.5308], ["O", 0.5183, 0.2181, 0.6502], ["Si", 0.9432, 0.6104, 0.5482], ["Nb", 0.7488, 0.6378, 0.353], ["O", 0.2743, 0.5484, 0.5685], ["Si", 0.9043, 0.6979, 0.7884], ["O", 0.8689, 0.2862, 0.587], ["O", 0.1912, 0.2083, 0.7935], ["O", 0.486, 0.7637, 0.113], ["Si", 0.9552, 0.3679, 0.6434], ["Nb", 0.5233, 0.4961, 0.4896], ["O", 0.2252, 0.6381, 0.387], ["O", 0.5089, 0.6542, 0.5262], ["Nb", 0.305, 0.8608, 0.8779], ["Si", 0.5278, 0.8518, 0.0218], ["Si", 0.668, 0.4698, 0.1411], ["Si", 0.2788, 0.5302, 0.437], ["O", 0.8848, 0.2859, 0.0794], ["Si", 0.2989, 0.0472, 0.3368], ["O", 0.6054, 0.7769, 0.9369], ["O", 0.0992, 0.8035, 0.3453], ["Si", 0.1458, 0.7316, 0.446], ["Si", 0.5174, 0.2032, 0.7811], ["Nb", 0.0139, 0.3741, 0.0913], ["O", 0.21, 0.9906, 0.2569], ["Si", 0.8291, 0.8305, 0.1602], ["O", 0.0992, 0.5034, 0.1585], ["O", 0.2765, 0.1825, 0.3433], ["O", 0.7725, 0.9494, 0.1949], ["O", 0.3334, 0.7117, 0.9372], ["O", 0.1147, 0.423, 0.8234], ["O", 0.4464, 0.873, 0.5404], ["O", 0.2605, 0.3424, 0.1956], ["O", 0.3151, 0.5662, 0.7738], ["O", 0.5104, 0.1233, 0.45], ["O", 0.957, 0.848, 0.1326], ["O", 0.5469, 0.5159, 0.1695], ["O", 0.7836, 0.6939, 0.8404], ["O", 0.8168, 0.7479, 0.2593], ["O", 0.4011, 0.502, 0.3933], ["O", 0.6136, 0.0901, 0.2557], ["Si", 0.9954, 0.4724, 0.8506], ["O", 0.9989, 0.0326, 0.2591], ["O", 0.4188, 0.7393, 0.3392], ["O", 0.7515, 0.916, 0.8709], ["O", 0.5584, 0.3137, 0.8509], ["O", 0.7515, 0.5357, 0.2208], ["O", 0.6857, 0.3364, 0.1592], ["O", 0.8811, 0.1084, 0.4582], ["O", 0.2978, 0.0522, 0.6712], ["O", 0.4312, 0.9062, 0.9606], ["O", 0.6885, 0.4848, 0.0089], ["O", 0.2016, 0.4226, 0.4059], ["O", 0.0288, 0.0069, 0.9732], ["O", 0.5996, 0.6859, 0.2959], ["O", 0.3305, 0.5761, 0.1831], ["O", 0.5744, 0.9201, 0.3738], ["Nb", 0.0924, 0.898, 0.2269], ["Si", 0.5696, 0.2168, 0.5274], ["O", 0.2849, 0.9994, 0.4561], ["O", 0.0514, 0.6689, 0.5075], ["O", 0.1476, 0.8413, 0.0983], ["O", 0.5988, 0.9514, 0.079], ["Nb", 0.6048, 0.4637, 0.8785], ["O", 0.2661, 0.0192, 0.879], ["Si", 0.3539, 0.5838, 0.8982], ["Nb", 0.3139, 0.9156, 0.5835], ["Si", 0.7327, 0.7929, 0.9217], ["Nb", 0.468, 0.6544, 0.2153], ["O", 0.1294, 0.3228, 0.0255], ["O", 0.2868, 0.4949, 0.9723], ["O", 0.8985, 0.6856, 0.6552], ["O", 0.0724, 0.2147, 0.4161], ["Nb", 0.7102, 0.0036, 0.7513], ["O", 0.653, 0.915, 0.6557], ["O", 0.6573, 0.5245, 0.4287], ["Si", 0.8146, 0.1647, 0.565], ["Si", 0.163, 0.3244, 0.7379], ["O", 0.2062, 0.8112, 0.536]]}, "run_times": ["r²SCAN and HSE06 on the channel's crystal in our DFT code (8 atoms): 28 s on 16 vCPUs (AMD EPYC).", "melt, quench and vibrations of the glass with PET-MAD, 6 runs (112 atoms): 2,250 to 2,415 s each on 4 vCPUs (AMD EPYC).", "r²SCAN relaxation of the glass in our DFT code, 6 runs (112 atoms): 151 to 645 s each on 16 vCPUs (AMD EPYC, Intel Xeon).", "levels of the glass in our DFT code, once with HSE06 and twice with dielectric-dependent PBE0, 6 runs (112 atoms): 336 to 1,456 s each on 16 vCPUs (AMD EPYC, Intel Xeon).", "melt and quench of the insulator on the channel with PET-MAD, 10 runs (244 atoms): 510 to 2,086 s each on 16 vCPUs (AMD EPYC, Intel Xeon).", "r²SCAN relaxation of the stack in our DFT code, 10 runs (244 atoms): 252 to 697 s each on 16 vCPUs (AMD EPYC, Intel Xeon)."]}